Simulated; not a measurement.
{"formula": "Ti2Co2Ir2ZnAl", "space_group": "P-4m2", "property": "magnetic moments under pressure", "method": {"name": "r²SCAN, from cells of slightly less and more volume with the shape and atoms relaxed, at 0 K", "program": "dft", "known_error": "In our tests of r²SCAN on three strongly magnetic metals, the net moment's fall with pressure was within 12% of the measured one in two of them, but three times too small in YFe₂, and in 29 crystals whose d ln m/d ln V was 1 or more, another meta-GGA found no magnetic order in half, and typically differed by a factor of two in the rest."}, "notes": ["The values leave out spin–orbit coupling.", "The remaining notes are on the crystal's structure and ground state.", "r²SCAN can give a metal moments that are too large, or that the real one lacks, and can choose the wrong order."], "caution": "The crystal's structure or ground state is in some doubt; see the notes after the results.", "values": {"log_moment_slope_with_log_volume": 1.89, "hydrostatic_bulk_modulus_GPa": 202}, "structure": {"cell": {"a": 4.224, "c": 5.993}, "sites": [["Ti", "1a", 0, 0, 0], ["Ti", "1c", 0.5, 0.5, 0.5], ["Co", "2g", 0, 0.5, 0.2496], ["Ir", "2g", 0, 0.5, 0.7448], ["Zn", "1b", 0.5, 0.5, 0], ["Al", "1d", 0, 0, 0.5]], "relaxed_in": "r²SCAN", "starting_structure": "a calculated one from the Open Quantum Materials Database"}, "ground_state": {"method": "r²SCAN", "program": "dft", "energy_above_hull_meV_per_atom": 0, "magnetic_order": "antiferromagnetic"}, "notes_on_the_results": {"notes": ["With 2% less and more volume (steps of 0.02 in ln V), and the shape and atoms relaxed, in the same magnetic order, the pressure changes by +4.23 and −3.86 GPa, which is a bulk modulus of 202 GPa. Each 1% of volume changes a by 0.34% and c by 0.32%.", "The integral of the spin density's size, which is 0.44 μB per atom, changes by −3.81% when squeezed and by +3.73% when stretched, so d ln m/d ln V is 1.89.", "The remaining notes are on the crystal's structure and ground state.", "In its magnetic order, a distortion strains the crystal by up to 0.2%, which is averaged out in the structure that is given."]}, "run_times": {"this_property": ["r²SCAN relaxation in a fixed cell, 6 runs (16 atoms, 432 k-points, spin-polarised): from 60 s (1 step) to 97 s (4 steps) on 16 vCPUs (AMD EPYC), summing to 8.0 min."]}}